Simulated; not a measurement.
{"formula": "Ag2MgF5", "space_group": "Pbcn", "property": "electric field gradients and quadrupole couplings", "method": {"name": "r²SCAN", "program": "dft", "known_error": "In our tests on 74 crystals, none a known magnet or with a U, 83 quadrupole couplings lay typically 10% from the measured ones, but small ones can be far off, and in four salts with nearly degenerate d orbitals Fe's Mössbauer splittings were mostly 1.6 to 3 times too large."}, "notes": ["The gradients are for atoms at rest. Vzz is the tensor's principal value of largest size. A coupling is the size of eQVzz/h, for the isotope's tabulated quadrupole moment Q (Stone, IAEA, INDC(NDS)-0833, 2021). A site's number counts its element's sites in the structure's order.", "The gradients are those of the magnetic state, whose order, uneven filling of the orbitals or slight distortion can give a site a gradient or an asymmetry that the structure's symmetry forbids. Where it makes a site's atoms differ, the largest is given. An NQR line leaves out the hyperfine field of that order, which would split it.", "The remaining notes are on the crystal's structure and ground state.", "Without a U, r²SCAN can turn an insulating oxide or halide with moments into a metal.", "r²SCAN can give a metal moments that are too large, or that the real one lacks, and can choose the wrong order."], "caution": "Some of these results are doubtful; see the notes after them.", "structure": {"cell": {"a": 8.228, "b": 10.079, "c": 5.485}, "sites": [["Ag", "8d", 0.1305, 0.1389, 0.0676], ["Mg", "4c", 0, 0.5639, 0.25], ["F", "4c", 0, 0.963, 0.25], ["F", "8d", 0.1117, 0.4229, 0.4297], ["F", "8d", 0.1822, 0.3118, 0.8461]], "relaxed_in": "r²SCAN", "starting_structure": "a calculated one from the Alexandria database"}, "values": {"sites": {"Ag": {"Vzz_1e21_V_per_m2": -6.61, "asymmetry": 0.45}, "Mg": {"Vzz_1e21_V_per_m2": -0.73, "asymmetry": 0.05, "Vzz_axis": "at 57° to its shortest bond (to F)", "isotope": "25Mg", "quadrupole_coupling_size_MHz": 3.54, "highest_NQR_line_MHz": 1.06}, "F1": {"Vzz_1e21_V_per_m2": -5.34, "asymmetry": 0.54}, "F2": {"Vzz_1e21_V_per_m2": -2.77, "asymmetry": 0.42}, "F3": {"Vzz_1e21_V_per_m2": 10.7, "asymmetry": 0.6}}}, "ground_state": {"method": "r²SCAN", "program": "dft", "energy_above_hull_meV_per_atom": 104, "magnetic_order": "ferromagnetic"}, "notes_on_the_results": {"notes": ["Among the atoms of Mg, Vzz lies along 2 different directions.", "At Ag, F1, F2 and F3, a coarser mesh of k-points may change the gradient by up to a quarter, or by 0.04 × 10²¹ V/m² where it is small."]}, "run_times": {"this_property": ["r²SCAN single point with electric field gradients, 2 runs (32 atoms, spin-polarised): 64 s (120 k-points) and 1.9 min (224 k-points) on 16 vCPUs (Intel Xeon)."]}}